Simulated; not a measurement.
{"formula": "PrEr3S6", "space_group": "P2_1/m", "property": "lattice thermal conductivity", "of": {"temperature_K": 300}, "method": {"name": "the phonons' Boltzmann equation with three-phonon, four-phonon and isotope scattering, and wave-like tunnelling between branches, on forces from r²SCAN", "program": "Our DFT code, phono3py 4.13 and FourPhonon 1.3, with our own scripts for the force constants", "known_error": "In our test of r²SCAN near 300 K on 44 crystals that are bonded in three dimensions, it lay typically 13% above single crystals' measured values and 50% above polycrystals', and one in ten was off by a factor of 2."}, "notes": ["The crystal is taken as perfectly ordered, and any mixing of its elements on one kind of site, as in a solid solution, would usually lower the conductivity, and greatly if their masses differ widely.", "The conductivity is a mean over directions, for the perfect lattice as it is at 0 K, whether or not that survives to this temperature.", "The force constants were fitted to the forces in 70 randomly displaced supercells, with Born charges found by perturbation theory in our DFT code with r²SCAN.", "The strongest bonds set the cubic forces' share, which says little of a loosely held atom.", "The carriers' medians are weighted by the heat that each mode carries, and that of the free path needn't be the product of the other two. These medians follow whichever modes still carry the heat, so more scattering can raise them.", "Branches are counted from the lowest at each wavevector.", "The phonons' mesh has 325 wavevectors, and a listed mode's share of the heat is that of all its equivalent wavevectors together. The modes nearest Γ also stand for the longer waves that the mesh misses, so their shares, and those of the lowest frequencies, depend on the mesh.", "Tunnelling between branches is in the conductivity, and is left out of the shares of the heat and of the medians.", "An element's sites are numbered in the order in which the structure lists them.", "Wavevectors q are in the reciprocal axes of the conventional cell.", "Our tests of these vibrations against measurement had no crystal with a partly filled 4f shell in the core.", "The remaining notes are on the crystal's structure and ground state.", "Pr and Er are calculated as trivalent, with their 4f electrons held in the core, so those moments and levels are left out. Their PAW files are pslibrary's, regenerated with an added f projector that was set by agreement with VASP.", "The gap in r²SCAN is typically 20 to 30% too narrow, by our tests."], "structure": {"cell": {"a": 11.01, "b": 3.964, "c": 11.282, "beta": 108.86}, "sites": [["Pr", "2e", 0.0501, 0.25, 0.1959], ["Er", "2e", 0.1616, 0.25, 0.5874], ["Er", "2e", 0.4428, 0.25, 0.3331], ["Er", "2e", 0.6795, 0.25, 0.0017], ["S", "2e", 0.1202, 0.25, 0.9637], ["S", "2e", 0.3938, 0.25, 0.5575], ["S", "2e", 0.4778, 0.25, 0.1115], ["S", "2e", 0.7321, 0.25, 0.7711], ["S", "2e", 0.8017, 0.25, 0.2514], ["S", "2e", 0.9181, 0.25, 0.5922]], "relaxed_in": "r²SCAN", "starting_structure": "a calculated one from the Materials Project"}, "values": {"conductivity_W_per_m_K": 3.6, "conductivity_by_axis_W_per_m_K": {"a": 2.6, "b": 4.5, "c": 3.5}, "principal_conductivities_W_per_m_K": [2.6, 3.6, 4.5], "isotopically_pure_conductivity_W_per_m_K": 3.6, "conductivity_in_100_nm_grains_W_per_m_K": 2.3, "conductivity_by_axis_within_one_100_nm_grain_W_per_m_K": {"a": 1.6, "b": 3.2, "c": 2.1}, "frequency_below_which_heat_is_carried_in_100_nm_grains_cm-1": {"50%": 58, "90%": 115}, "percent_of_heat_by_the_lowest_three_branches_in_100_nm_grains": 46, "lattice_thermal_diffusivity_mm2_per_s": 2.2, "isochoric_heat_capacity_MJ_per_m3_K": 1.65, "heat_carriers": {"median_free_path_nm": 40, "median_speed_km_per_s": 2.2, "median_lifetime_ps": 18, "percent_of_heat_capacity_that_carries_half_the_heat": 0.88}, "frequency_below_which_heat_is_carried_cm-1": {"50%": 44, "90%": 102}, "percent_of_heat_by_frequency_cm-1": {"0 to 20": 8, "20 to 40": 36, "40 to 60": 22, "60 to 80": 13, "80 to 100": 10, "100 to 120": 5, "120 to 140": 2, "over 140": 4}, "percent_of_heat_by_branch": {"1": 17, "2": 21, "3": 23, "4": 4, "5": 3, "6": 3, "7 to 60": 29}, "modes_that_carry_the_most_heat": [{"branch": 3, "at": "q = (0, 0, 1/5)", "equivalent_wavevectors": 2, "frequency_cm-1": 31, "speed_km_per_s": 4.9, "lifetime_ps": 70, "percent_of_heat": 4.7}, {"branch": 3, "at": "q = (0, 1/13, 0)", "equivalent_wavevectors": 2, "frequency_cm-1": 31, "speed_km_per_s": 4.6, "lifetime_ps": 52, "percent_of_heat": 3.5}, {"branch": 3, "at": "q = (1/5, 0, 0)", "equivalent_wavevectors": 2, "frequency_cm-1": 30, "speed_km_per_s": 4.5, "lifetime_ps": 47, "percent_of_heat": 2.8}, {"branch": 3, "at": "q = (0, 1/13, 1/5)", "equivalent_wavevectors": 4, "frequency_cm-1": 42, "speed_km_per_s": 4.4, "lifetime_ps": 28, "percent_of_heat": 2.7}, {"branch": 2, "at": "q = (0, 1/13, 1/5)", "equivalent_wavevectors": 4, "frequency_cm-1": 24, "speed_km_per_s": 2.6, "lifetime_ps": 57, "percent_of_heat": 2.0}, {"branch": 3, "at": "q = (1/5, 1/13, 0)", "equivalent_wavevectors": 4, "frequency_cm-1": 39, "speed_km_per_s": 4.1, "lifetime_ps": 22, "percent_of_heat": 1.9}, {"branch": 3, "at": "q = (1/5, 1/13, −1/5)", "equivalent_wavevectors": 4, "frequency_cm-1": 44, "speed_km_per_s": 4.2, "lifetime_ps": 21, "percent_of_heat": 1.9}, {"branch": 1, "at": "q = (0, 0, 1/5)", "equivalent_wavevectors": 2, "frequency_cm-1": 16, "speed_km_per_s": 2.5, "lifetime_ps": 100, "percent_of_heat": 1.9}], "heat_capacity_weighted_anharmonic_linewidth_percent_of_frequency": 1.7, "cubic_forces_at_classical_thermal_displacements_percent_of_harmonic": 17, "four_phonon_percent_of_heat_carrying_phonons_scattering": 4, "tunnelling_percent_of_conductivity": 6}, "ground_state": {"method": "r²SCAN", "program": "our DFT code", "energy_above_hull_meV_per_atom": 0, "magnetic_order_without_4f_moments": "none"}, "notes_on_the_results": {"notes": ["The direction of the lowest principal value lies 1° from a.", "The conductivity would be 4% higher without four-phonon scattering, and 1% lower in the relaxation-time approximation.", "Our own correction for the longest sound waves, which phono3py's mesh samples poorly, gives 14% of the conductivity.", "The grains' walls are taken to scatter every phonon. The conductivity in grains includes 0.20 W/(m K) of tunnelling, which was calculated again with the walls' scattering added to the modes' widths. The values by axis within one grain include tunnelling.", "Tunnelling isn't calculated again for the mean values without four-phonon scattering and with one isotope of each element, but is held at 0.20 W/(m K).", "By the fitted force constants, the lowest optical mode at Γ is 44 cm⁻¹, moving the atoms mostly along b, with 80% of its kinetic energy on Er (44% on Er1 and 23% on Er3) and 18% on S; and the lowest mode of the waves that double the cell, at q = (1/2, 0, 0), is 29 cm⁻¹, moving the atoms mostly along b, with 57% of its kinetic energy on Er (51% on Er1), 21% on Pr and 21% on S. Under 40 cm⁻¹ the fit can be off by tens of cm⁻¹, and can hide a weak instability. A mode can be low because its atoms are heavy, so these shares needn't show which atom is held most loosely.", "The 4f levels of Er and Pr, which scatter phonons and hold heat in a real crystal, are left out.", "A separate calculation of its harmonic spectrum, by frozen waves, found no imaginary mode at its own wavevectors."]}, "run_times": {"this_property": ["Drawing of randomly displaced supercells: 2 s on 4 vCPUs (AMD EPYC).", "Our DFT code, r²SCAN single point, 74 runs: from 12 s (60 atoms, 5 k-points) to 66 s (100 atoms, 12 k-points) on 16 vCPUs, summing to 32 min.", "Our DFT code, r²SCAN DFPT permittivity and Born charges with their ground state (20 atoms, 48 k-points, 336-point k-mesh for the field's response in a reduced basis): 8.2 min on 16 vCPUs (AMD EPYC).", "phono3py and FourPhonon, phonon Boltzmann transport with three-phonon scattering and randomly sampled four-phonon processes, after a fit of force constants to given forces (20 atoms, 325 three-phonon q-points): 11 min on 16 vCPUs (Intel Xeon).", "Together these used 14 vCPU-hours."]}}